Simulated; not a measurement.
{"formula": "Li4PdZrO6", "space_group": "C2", "property": "orbital make-up of the electronic states", "method": {"name": "r²SCAN, with Löwdin's projections of the states", "program": "our DFT code", "known_error": "In our tests on 61 crystals, our DFT code and VASP agreed within 0.05 eV on a centre and 1 point on a share nine times in ten, but another choice of orbitals often changes a share by 10 to 60% of itself, and typically moves a centre by 0.1 eV, or by 0.3 for an early metal's d and 0.7 for a metal's p."}, "notes": ["Our DFT code projects the states on free atoms' orbitals, made orthogonal by Löwdin's method, and our own script averages over energy, so counts and shares are approximate.", "A shell's centre is the mean energy of the middle 80% of its filled states, over all its element's atoms, and its marks are the means around their 10% and 90% points. Its count includes its share of the bonds, so a formally empty shell has one too.", "What a shell has below the lowest energy that is counted, as in the 2s bands of N, O and F, is left out, so its count can be short.", "Energies are from the valence-band top, and states are counted down to −12 eV. A shell may have gaps between its marks, so its centre is a mean and needn't be a level. Weight in a distant band can pull a mark far out, and the centre too.", "The shares of the highest filled and the lowest empty state are means over any states that are degenerate with them. Those within 0.3 eV can differ, since a flatter band nearby can outweigh that state.", "The rest of the states lies in shells that aren't named, such as most elements' outer s, or in no orbital, as between the atoms. Most metals' empty p shells aren't projected on, so their neighbours' counts and shares take in part of that weight.", "The remaining notes are on the crystal's structure and ground state.", "In our tests on compounds of Rh, Ir, Pd, Pt or Au with oxygen or a halogen, the gap in r²SCAN was typically 30 to 50% narrower than HSE06's, which may itself be too wide."], "structure": {"cell": {"a": 5.182, "b": 9.052, "c": 5.169, "beta": 108.44}, "sites": [["Li", "2a", 0, 0, 0], ["Li", "2a", 0, 0.3028, 0], ["Li", "2a", 0, 0.6201, 0], ["Li", "2b", 0, 0.472, 0.5], ["Pd", "2b", 0, 0.1385, 0.5], ["Zr", "2b", 0, 0.8067, 0.5], ["O", "4c", 0.2304, 0.9772, 0.7404], ["O", "4c", 0.2377, 0.2949, 0.7365], ["O", "4c", 0.2447, 0.1429, 0.2635]], "relaxed_in": "r²SCAN", "starting_structure": "a calculated one from the Open Quantum Materials Database"}, "values": {"filled_shells": {"Pd 4d": {"electrons_per_atom": 7.9, "centre_eV": -3.61, "lower_mark_eV": -5.2, "upper_mark_eV": -0.3}, "Zr 4d": {"electrons_per_atom": 1.8, "centre_eV": -3.35, "lower_mark_eV": -5.0, "upper_mark_eV": -1.6}, "O 2p": {"electrons_per_atom": 5.0, "centre_eV": -2.28, "lower_mark_eV": -4.8, "upper_mark_eV": -0.5}}, "shares_within_0.3_eV_of_the_valence_band_top_percent": {"O 2p": 67, "Pd 4d": 29, "Zr 4d": 1, "the rest": 3}, "shares_within_0.3_eV_of_the_conduction_band_bottom_percent": {"O 2p": 48, "Pd 4d": 41, "Zr 4d": 3, "the rest": 8}, "shares_of_the_highest_filled_state_percent": {"O 2p": 70, "Pd 4d": 27, "Zr 4d": 1, "the rest": 2}, "shares_of_the_lowest_empty_state_percent": {"O 2p": 45, "Pd 4d": 43, "Zr 4d": 2, "the rest": 10}}, "ground_state": {"method": "r²SCAN", "program": "our DFT code", "energy_above_hull_meV_per_atom": 24, "magnetic_order": "none"}, "run_times": {"this_property": ["Our DFT code, r²SCAN single point with density of states (12 atoms, 180 k-points, 2,028-point k-mesh for the density of states): 36 s on 16 vCPUs (Intel Xeon)."]}}